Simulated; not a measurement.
{"formula": "SrCaCuAs2", "space_group": "Cmc2_1", "property": "optical response and colour of a metal", "method": {"name": "r²SCAN", "program": "dft", "known_error": "In our tests on 21 metals, its reflectance near 633 nm missed the measured one by 4 percentage points in the median, but by 19 to 28 in copper, TiN and AuAl₂, and in an earlier test by 38 in VN."}, "notes": ["The spectrum is that of independent particles, without local fields or spin–orbit coupling. The free electrons' damping isn't calculated, but taken as 0.1 eV. The transitions between bands are smeared by 0.1 eV, and their lifetimes, which would smooth peaks and dips, are left out.", "A reflectance is a flat surface's at normal incidence, and the colour is that of its mirror reflection in daylight. They and ε are means over polarisations. The film is free-standing and has that mean ε, and the sunlight is AM1.5G. The sphere is far smaller than the wavelength, and a value for a range is a mean over photon energy.", "r²SCAN puts the filled d bands of Cu too high, so any transitions from them begin too low, in a true metal by some tenths of an eV.", "The lowest plasmon is taken as the first energy at which ε₁ rises through zero with an ε₂ under 2, or under 5 if that zero is sharp. The strongest peak of energy loss can lie far higher."], "values": {"unscreened_plasma_energy_of_free_electrons_eV": 2.4, "least_unscreened_plasma_energy_over_polarisations_eV": 1.61, "polarisation_of_plasmon_and_onset": "along a", "lowest_plasmon_eV": 1.49, "interband_onset_eV": null, "width_of_clear_window_above_plasmon_eV": 0.0, "reflectance_percent": {"450 nm": 32, "550 nm": 23, "633 nm": 18, "650 nm": 17}, "permittivity_at_633_nm": {"ε1": 5.0, "ε2": 2.5}, "interband_ε2": {"0.5 eV": 21, "0.75 eV": 18, "1 eV": 7.7, "1.25 eV": 3.1, "1.5 eV": 2.4, "2 eV": 2.3, "3 eV": 8.5, "5 eV": 6.6}, "colour_CIELAB": {"L*": 54, "a*": -1, "b*": -14, "C*": 14}, "sunlight_absorbed_by_an_opaque_piece_percent": 67, "daylight_through_a_10_nm_film_percent": 70, "width_of_hyperbolic_range_eV": 0.14, "absorption_of_a_small_sphere_in_water_um2_per_um3": {"400 to 700 nm": 7.5, "700 to 1350 nm": 15}, "mean_interband_ε2_from_800_to_2500_nm": 9.5}, "structure": {"cell": {"a": 4.261, "b": 16.158, "c": 7.073}, "sites": [["Sr", "4a", 0, 0.2088, 0], ["Ca", "4a", 0, 0.0228, 0.3057], ["Cu", "4a", 0, 0.4107, 0.1598], ["As", "4a", 0, 0.1554, 0.5791], ["As", "4a", 0, 0.4396, 0.5179]], "relaxed_in": "r²SCAN", "starting_structure": "a calculated one from the Open Quantum Materials Database"}, "ground_state": {"method": "r²SCAN", "program": "dft", "energy_above_hull_meV_per_atom": 92, "magnetic_order": "none"}, "notes_on_the_results": {"notes": ["The free electrons' plasma energy is 2.40 eV (3.1 along a, 1.6 along b and 2.2 along c). The plasmon is given for light polarised along a, where the crystal conducts best. With the transitions between bands, the lowest plasmon lies at 1.49 eV, where that polarisation's ε₁ rises through zero and ε₂, with the free electrons' part, is 1.7. By axis, the lowest plasmons are: 1.49 eV along a, none under 8 eV (a zero at 0.38 eV is too damped) along b and none under 8 eV (a zero at 1.10 eV is too damped) along c.", "Up to 8 eV, the mean ε₂ of the transitions between bands has a local peak of 9.7 at 4.1 eV. For light polarised along a, the ε₂ of the transitions between bands is already over 1 at 0.3 eV, the lowest energy that is looked at, so no onset is given. It is over 1 at the plasmon, so no clear window, in which it would stay under 1, opens there.", "At 633 nm, depending on the polarisation, it reflects 14% along a, 18% along b and 22% along c, a contrast of 8 points.", "Between 0.5 and 5 eV, a small sphere of it in water absorbs with its most prominent peak at 1.30 eV, where its cross-section for each volume is 32 μm² per μm³ and ε is −3.3 + 2.1i for the polarisation that absorbs most. By 5 eV that cross-section has risen further, to 59. The sphere's plasmon needs ε₁ near −3.5 and a small ε₂.", "From 1.23 eV to 1.37 eV the crystal is hyperbolic: ε₁ is negative for one polarisation and positive for another, and in both larger in size than ε₂. The loss matters least at 1.30 eV, where ε is −3.3 + 2.1i along a, −1.4 + 4.5i along b and 3.8 + 2.5i along c. Its lower end is set by the positive ε₁, and just beyond it ε is 2.4 + 2.6i along c. Its upper end is set by the negative ε₁, and just beyond it ε is −1.7 + 1.8i along a."]}, "run_times": {"this_property": ["r²SCAN single point with independent-particle optics (10 atoms, 240 k-points, 60-point k-mesh for the optics, 158 bands, k·p interpolation between the k-points): 91 s on 4 vCPUs (AMD EPYC)."]}}